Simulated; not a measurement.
{"formula": "Ti2TaRh3", "space_group": "P4/mmm", "property": "plasma frequency and Fermi velocity", "method": {"name": "r²SCAN", "program": "The DFT code and BoltzTraP2 26.3.1", "known_error": "In our tests on 28 metals, its plasma frequencies missed the measured ones by 13% in the median and were mostly too high, most of all in the magnets Fe and FeSn, at 1.7 and 2.6 times the measured."}, "notes": ["BoltzTraP2 interpolated the bands from 510 irreducible k-points. The sums over the Fermi surface are at 300 K, without spin–orbit coupling. The plasma frequency is Drude's, unscreened. All electrons are taken to have one mean free path λ, which isn't calculated. Correlations that make electrons heavier are left out."], "values": {"plasma_frequency_eV": 4.78, "rms_fermi_velocity_1e5_m_per_s": 3.51, "resistivity_times_mean_free_path_1e-16_ohm_m2": 8.55, "lowest_plasma_frequency_eV": 4.67, "highest_plasma_frequency_eV": 4.83, "resistivity_times_mean_free_path_along_best_axis_1e-16_ohm_m2": 8.31, "resistivity_times_mean_free_path_along_worst_axis_1e-16_ohm_m2": 9.07}, "structure": {"cell": {"a": 2.917, "c": 10.571}, "sites": [["Ti", "2g", 0, 0, 0.3384], ["Ta", "1a", 0, 0, 0], ["Rh", "1d", 0.5, 0.5, 0.5], ["Rh", "2h", 0.5, 0.5, 0.1825]], "relaxed_in": "r²SCAN", "starting_structure": "a calculated one from the Alexandria database"}, "ground_state": {"method": "r²SCAN", "program": "dft", "energy_above_hull_meV_per_atom": 41, "magnetic_order": "none"}, "notes_on_the_results": {"notes": ["The plasma frequency is 4.83 eV in the ab plane and 4.67 along c, with a root mean square of 4.78. On their own k-mesh, these sums have 1.06 states per eV and atom at the Fermi level.", "The resistivity times λ is 8.31 × 10⁻¹⁶ Ω m² in the ab plane and 9.07 along c, with a harmonic mean of 8.55."]}, "run_times": {"this_property": ["r²SCAN single point with band energies, 4 runs (6 atoms, 484 k-points): from 11 s (bands at 84 k-points) to 19 s (bands at 225 k-points) on 4 vCPUs (AMD EPYC), summing to 60 s.", "r²SCAN single point with band energies (6 atoms, 484 k-points, bands at 510 k-points): 8 s on 16 vCPUs (AMD EPYC).", "BoltzTraP2, band interpolation and Boltzmann transport, 3 runs (6 atoms, 9 bands): from 4 s (84 irreducible k-points) to 7 s (510 irreducible k-points) on 4 vCPUs (AMD EPYC), summing to 18 s.", "Together these used 7.3 vCPU-minutes."]}}